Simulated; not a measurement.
{"formula": "Sr2Sn3O8", "space_group": "C2/m", "property": "spin–orbit splittings at the band edges", "method": {"name": "r²SCAN with spin–orbit coupling", "program": "dft", "known_error": "In our tests on 11 semiconductors with no atom heavier than tellurium, r²SCAN's split-off energies were typically 5% under the measured ones (in Carrier and Wei, arXiv:cond-mat/0403409), while its gaps are usually too narrow, and its spin splittings have had only one test against measurement (Sakano et al., arXiv:1205.3005)."}, "notes": ["The bands, and so the gap, were made self-consistent with spin–orbit coupling, with no atom moved.", "The crystal has an inversion, which with time reversal keeps every level twofold, so no band's spins are split.", "Coordinates of k are in the reciprocal axes of the conventional cell.", "The remaining notes are on the crystal's structure and ground state.", "The gap in r²SCAN is typically 20 to 30% too narrow, by our tests."], "structure": {"cell": {"a": 11.925, "b": 6.432, "c": 5.405, "beta": 110.43}, "sites": [["Sr", "4i", 0.2804, 0, 0.8384], ["Sn", "2a", 0, 0, 0], ["Sn", "4h", 0, 0.2609, 0.5], ["O", "4i", 0.0965, 0, 0.4083], ["O", "4i", 0.3932, 0, 0.5375], ["O", "8j", 0.1012, 0.2183, 0.8915]], "relaxed_in": "r²SCAN", "starting_structure": "a guess, made by putting other elements into a structure that a learned potential had relaxed, and scaling its cell"}, "values": {"r²SCAN_gap_without_the_coupling_eV": 3.07, "r²SCAN_gap_with_the_coupling_eV": 3.07, "valence_top_at": "near k = (0.04, 0.54, 0)", "conduction_bottom_at": "Γ", "valence_spin_splitting_meV": 0, "valence_spin_splitting_coefficient_α_eV_Å": 0, "conduction_spin_splitting_meV": 0, "conduction_spin_splitting_coefficient_α_eV_Å": 0}, "ground_state": {"method": "r²SCAN", "program": "dft", "energy_above_hull_meV_per_atom": 20, "magnetic_order": "none"}, "notes_on_the_results": {"notes": ["Without the coupling, neither edge is a threefold level that lies clear of the other bands, so no split-off energy is given."]}, "run_times": {"this_property": ["r²SCAN+SOC single point with band energies (13 atoms, 48 k-points, with a search for the band edges over many further k-points): 15 s on 16 vCPUs (AMD EPYC)."]}}